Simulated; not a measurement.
{"formula": "Fe9Se8", "space_group": "P4mm", "property": "band gap", "method": {"name": "HSE06, without phonons or spin–orbit coupling", "program": "dft", "known_error": "In our tests on 44 magnetic insulators of 3d metals, HSE06 missed the measured gap, mostly an edge of absorption, by 0.7 eV on average, and was usually too wide."}, "notes": ["Whether the gap is direct is judged in the zone of the magnetic cell, which is twice as large as the crystal's primitive cell and folds its bands.", "HSE06 can open a false gap in a magnetic chalcogenide, pnictide or intermetallic compound of V, Cr, Fe, Co or Ni that is really a metal, or make a real gap far too wide: in one of our tests three times the measured one.", "The remaining notes are on the crystal's structure and ground state.", "In square sheets of Fe in tetrahedra, r²SCAN gives moments that are too large, and often a gap. Real crystals with such sheets are mostly metals, with smaller moments or, as in FeSe and LiFeAs, no magnetic order.", "r²SCAN can give a metal moments that are too large, or that the real one lacks, and can choose the wrong order.", "r²SCAN puts the magnetic metals Cr, Fe and Co too low in energy beside many of their compounds, so this crystal's energy above the hull may be too high."], "caution": "Some of these results are doubtful; see the notes after them.", "values": {"band_gap_eV": 1.04, "gap_type": "indirect", "least_direct_gap_eV": 1.08}, "structure": {"cell": {"a": 7.678, "c": 5.931}, "sites": [["Fe", "1a", 0, 0, 0], ["Fe", "4e", 0.2354, 0, 0.2861], ["Fe", "4f", 0.2633, 0.5, 0.2778], ["Se", "1a", 0, 0, 0.5778], ["Se", "1b", 0.5, 0.5, 0.5627], ["Se", "2c", 0.5, 0, 0.5201], ["Se", "4d", 0.25, 0.25, 0.0237]], "relaxed_in": "r²SCAN", "starting_structure": "a calculated one from the Materials Project"}, "ground_state": {"method": "r²SCAN", "program": "dft", "energy_above_hull_meV_per_atom": 37, "band_gap_eV": 0.0, "magnetic_order": "antiferromagnetic", "kind_of_order_is_decided_in_this_method": false}, "notes_on_the_results": {"notes": ["HSE06's state is the lower of two that were found with the d or f orbitals filled differently, by 16 meV per atom.", "The structure was relaxed as a metal's, since r²SCAN leaves it no gap.", "The remaining notes are on the crystal's structure and ground state.", "The magnetic order is undecided, since the lowest states are too close to rank with confidence."]}, "run_times": {"this_property": ["HSE06 single point with band energies (34 atoms, 8 k-points, bands at 6 k-points, spin-polarised): 24 min on 32 vCPUs (Intel Xeon).", "PBEsol+U single point, 5 runs (34 atoms, 4 k-points, spin-polarised): 51 s to 13 min each on 4 vCPUs, summing to 20 min.", "PBEsol+U search for the lowest filling of the orbitals (34 atoms, 4 k-points, spin-polarised, light settings): 14 min on 16 vCPUs (Intel Xeon).", "PBEsol+U single point (34 atoms, 4 k-points, spin-polarised): 34 s on 4 vCPUs (Intel Xeon).", "PBEsol+U single point, with its SCF unconverged (34 atoms, 4 k-points, spin-polarised): 4.1 min on 4 vCPUs (Intel Xeon).", "HSE06 single point with band energies (34 atoms, 8 k-points, bands at 6 k-points, spin-polarised): 4.2 min on 32 vCPUs (Intel Xeon).", "Together these used 20 vCPU-hours."]}}